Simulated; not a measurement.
{"formula": "VCo3Ni12", "space_group": "P4/mmm", "property": "Bader charges", "method": {"name": "r²SCAN, with Bader's analysis of the density", "program": "our DFT code", "known_error": "In our tests on over 100 crystals, our DFT code's and VASP's mean charges of an element differed by 0.01 e in the median, and by about 0.3 e at most, in perchlorates, where our DFT code's match a calculation with all the electrons."}, "notes": ["Sites are numbered by element in the order of the structure's list, and are given only where an element's atoms differ by 0.05 e or more.", "A Bader charge is not an oxidation state: in a salt it's usually smaller, and in an alloy it also counts how the atoms share the space.", "Our own script averages the atoms' charges, and gives any maximum of the density on a bond between two like atoms of a non-metal or metalloid to those atoms.", "Electrons between the atoms, as in an electride, count as an atom's unless the density has a maximum there.", "The remaining notes are on the crystal's structure and ground state.", "r²SCAN puts the magnetic metals Cr, Fe and Co too low in energy beside many of their compounds, so one that has been made can seem unstable, most of all where that element is among its competing phases.", "r²SCAN can give a metal moments that are too large, or that the real one lacks, and can choose the wrong order."], "caution": "The crystal's structure or ground state is in some doubt; see the notes after the results.", "structure": {"cell": {"a": 3.499, "c": 14.013}, "sites": [["V", "1a", 0, 0, 0], ["Co", "1b", 0, 0, 0.5], ["Co", "2g", 0, 0, 0.2525], ["Ni", "1c", 0.5, 0.5, 0], ["Ni", "1d", 0.5, 0.5, 0.5], ["Ni", "2h", 0.5, 0.5, 0.2503], ["Ni", "4i", 0, 0.5, 0.125], ["Ni", "4i", 0, 0.5, 0.3758]], "relaxed_in": "r²SCAN", "starting_structure": "a calculated one from the Alexandria database"}, "values": {"mean_charges_e": {"V": 1.16, "Co": 0.25, "Ni": -0.16}, "charges_of_unlike_sites_e": {"Ni1": -0.38, "Ni2": -0.08, "Ni3": -0.09, "Ni4": -0.24, "Ni5": -0.08}, "mean_basin_volumes_Å3": {"V": 9.0, "Co": 10.4, "Ni": 11.0}}, "ground_state": {"method": "r²SCAN", "program": "our DFT code", "energy_above_hull_meV_per_atom": 34, "magnetic_order": "antiferromagnetic", "kind_of_order_is_decided_in_this_method": false}, "notes_on_the_results": {"notes": ["The remaining notes are on the crystal's structure and ground state.", "The magnetic order is undecided, since the lowest states are too close to rank with confidence."]}, "run_times": {"this_property": ["Our DFT code, r²SCAN single point with Bader charges (32 atoms, 576 k-points, spin-polarised): 6.0 min on 16 vCPUs (Intel Xeon)."]}}